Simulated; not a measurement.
{"formula": "Ca2CdCl6", "space_group": "C2/m", "property": "orbital make-up of the electronic states", "method": {"name": "r²SCAN+rVV10, with Löwdin's projections of the states", "program": "our DFT code", "known_error": "In our tests on 61 crystals, our DFT code and VASP agreed within 0.05 eV on a centre and 1 point on a share nine times in ten, but another choice of orbitals often changes a share by 10 to 60% of itself, and typically moves a centre by 0.1 eV, or by 0.3 for an early metal's d and 0.7 for a metal's p."}, "notes": ["Our DFT code projects the states on free atoms' orbitals, made orthogonal by Löwdin's method, and our own script averages over energy, so counts and shares are approximate.", "A shell's centre is the mean energy of the middle 80% of its filled states, over all its element's atoms, and its marks are the means around their 10% and 90% points. Its count includes its share of the bonds, so a formally empty shell has one too.", "In our tests against measurement (in arXiv:1505.05245 and arXiv:2007.11150), r²SCAN put the d states of Zn and Cd 1.6 to 3.2 eV too high.", "Energies are from the valence-band top, and states are counted down to −17 eV. A shell may have gaps between its marks, so its centre is a mean and needn't be a level. Weight in a distant band can pull a mark far out, and the centre too.", "The shares of the highest filled and the lowest empty state are means over any states that are degenerate with them. Those within 0.3 eV can differ, since a flatter band nearby can outweigh that state.", "The empty d shell of Ca is projected on for the shares, and not for the counts.", "The d shell of Ca is wide enough to take in part of the neighbours' states, so its weight in the filled states can be too high.", "The remaining notes are on the crystal's structure and ground state.", "The gap of a halide in r²SCAN+rVV10 is typically 25 to 35% too narrow, by our tests."], "caution": "Some of these results are doubtful; see the notes after them.", "values": {"filled_shells": {"Cd 4d": {"electrons_per_atom": 10.0, "centre_eV": -6.33, "lower_mark_eV": -6.5, "upper_mark_eV": -5.9}, "Cl 3p": {"electrons_per_atom": 5.7, "centre_eV": -1.23, "lower_mark_eV": -2.3, "upper_mark_eV": -0.3}}, "shares_within_0.3_eV_of_the_valence_band_top_percent": {"Cl 3p": 95, "Cd 4d": 4, "Ca 3d": 1, "the rest": 1}, "shares_within_0.3_eV_of_the_conduction_band_bottom_percent": {"Cl 3p": 16, "Ca 3d": 5, "the rest": 79}, "shares_of_the_highest_filled_state_percent": {"Cl 3p": 99, "the rest": 1}, "shares_of_the_lowest_empty_state_percent": {"Cl 3p": 14, "Ca 3d": 5, "the rest": 82}}, "structure": {"cell": {"a": 13.457, "b": 3.993, "c": 9.038, "beta": 99.56}, "sites": [["Ca", "4i", 0.3338, 0, 0.6725], ["Cd", "2a", 0, 0, 0], ["Cl", "4i", 0.0259, 0, 0.2951], ["Cl", "4i", 0.3054, 0, 0.3653], ["Cl", "4i", 0.3668, 0, 0.98]], "relaxed_in": "r²SCAN+rVV10", "starting_structure": "a calculated one from the Alexandria database"}, "ground_state": {"method": "r²SCAN+rVV10", "program": "our DFT code", "energy_above_hull_meV_per_atom": 31, "magnetic_order": "none"}, "notes_on_the_results": {"notes": ["The rest of the states lies in shells that aren't named, such as most elements' outer s, or in no orbital, as between the atoms. At the conduction-band bottom it is so large that the named shells are a poor description. Most metals' empty p shells aren't projected on, so their neighbours' counts and shares take in part of that weight.", "The remaining notes are on the crystal's structure and ground state.", "Started from a learned potential's guess instead, DFT relaxes the crystal into another form, with space group C2/m and 26.42 Å³ per atom, which is 4 meV per atom lower."]}, "run_times": {"this_property": ["Our DFT code, r²SCAN+rVV10 single point with density of states, 2 runs (9 atoms, 147 k-points, 1,575-point k-mesh for the density of states): 26 to 42 s each on 16 vCPUs.", "Of these, the runs added for the analysis of the shells (methods run: r²SCAN+rVV10) used 6.9 vCPU-minutes.", "Of these, the runs added for the analysis of the band edges (methods run: r²SCAN+rVV10) used 11 vCPU-minutes.", "A calculation may also rest on runs that weren't added for it."]}}